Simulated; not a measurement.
{"formula": "AsSe5", "space_group": "Cm", "property": "orbital make-up of the electronic states", "method": {"name": "r²SCAN+rVV10, with Löwdin's projections of the states", "program": "our DFT code", "known_error": "In our tests on 61 crystals, our DFT code and VASP agreed within 0.05 eV on a centre and 1 point on a share nine times in ten, but another choice of orbitals often changes a share by 10 to 60% of itself, and typically moves a centre by 0.1 eV, or by 0.3 for an early metal's d and 0.7 for a metal's p."}, "notes": ["Our DFT code projects the states on free atoms' orbitals, made orthogonal by Löwdin's method, and our own script averages over energy, so counts and shares are approximate.", "A shell's centre is the mean energy of the middle 80% of its filled states, over all its element's atoms, and its marks are the means around their 10% and 90% points. Its count includes its share of the bonds, so a formally empty shell has one too.", "Energies are from the Fermi level, and states are counted down to −17 eV. A shell may have gaps between its marks, so its centre is a mean and needn't be a level. Weight in a distant band can pull a mark far out, and the centre too.", "Densities of states are of both spins, and are converged to about 5%, except beside narrow peaks and in dips. Those at the Fermi level are averaged over about 0.1 eV, so beside a steep edge they take in its tail.", "The rest of the states lies in shells that aren't named, such as most elements' outer s, or in no orbital, as between the atoms.", "These states are calculated without spin–orbit coupling, which would split Se 4p."], "values": {"filled_shells": {"As 4s": {"electrons_per_atom": 1.8, "centre_eV": -10.79, "lower_mark_eV": -14.9, "upper_mark_eV": -3.5}, "As 4p": {"electrons_per_atom": 2.8, "centre_eV": null, "lower_mark_eV": null, "upper_mark_eV": -1.8}, "Se 4p": {"electrons_per_atom": 4.1, "centre_eV": -3.21, "lower_mark_eV": -7.3, "upper_mark_eV": -0.8}}, "states_at_the_fermi_level_per_eV_per_atom": 0.23, "mean_states_per_eV_per_atom_in_ranges_from_the_fermi_level": {"−1.5 to 0 eV": 0.61, "−0.3 to 0 eV": 0.33, "0 to 0.3 eV": 0.19, "0 to 1.5 eV": 0.14}, "shares_at_the_fermi_level_percent": {"Se 4p": 86, "As 4s": 5, "As 4p": 5, "the rest": 4}, "states_at_the_fermi_level_per_eV_per_atom_of_its_element": {"As 4s": 0.075, "As 4p": 0.065, "Se 4p": 0.24}}, "structure": {"cell": {"a": 12.723, "b": 3.59, "c": 7.722, "beta": 123.43}, "sites": [["As", "2a", 0, 0, 0], ["Se", "2a", 0.1603, 0, 0.9146], ["Se", "2a", 0.3661, 0, 0.7523], ["Se", "2a", 0.4876, 0, 0.4335], ["Se", "2a", 0.6358, 0, 0.3472], ["Se", "2a", 0.8199, 0, 0.1786]], "relaxed_in": "r²SCAN+rVV10", "starting_structure": "a calculated one from the Alexandria database"}, "ground_state": {"method": "r²SCAN+rVV10", "program": "our DFT code", "energy_above_hull_meV_per_atom": 87, "magnetic_order": "none"}, "notes_on_the_results": {"notes": ["Part of As 4p lies far down, among the s bands, which pull its lower mark down to −11.8 eV, and can pull its centre too, which comes out at −4.66 eV, so neither is given as a value.", "Within 1.5 eV of the Fermi level the density of states, per eV and atom and averaged over about 0.1 eV, is highest (0.81) at the lower end of that range. Unaveraged, it is under 0.002, as in a gap or a very light band, from about +0.83 to +1.28 eV."]}, "run_times": {"this_property": ["Our DFT code, r²SCAN+rVV10 single point with density of states (6 atoms, 11×11×11 k-mesh, 20×20×20 k-mesh for the density of states): 2.1 min on 16 vCPUs (AMD EPYC)."]}}